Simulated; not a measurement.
{"formula": "Y6Ir5Cu", "space_group": "Immm", "property": "orbital make-up of the electronic states", "method": {"name": "r²SCAN, with Löwdin's projections of the states", "program": "our DFT code", "known_error": "In our tests on 61 crystals, our DFT code and VASP agreed within 0.05 eV on a centre and 1 point on a share nine times in ten, but another choice of orbitals often changes a share by 10 to 60% of itself, and typically moves a centre by 0.1 eV, or by 0.3 for an early metal's d and 0.7 for a metal's p."}, "notes": ["Our DFT code projects the states on free atoms' orbitals, made orthogonal by Löwdin's method, and our own script averages over energy, so counts and shares are approximate.", "A shell's centre is the mean energy of the middle 80% of its filled states, over all its element's atoms, and its marks are the means around their 10% and 90% points. Its count includes its share of the bonds, so a formally empty shell has one too.", "Energies are from the Fermi level, and states are counted down to −12 eV, or −17 for Y 4d. A shell may have gaps between its marks, so its centre is a mean and needn't be a level. Weight in a distant band can pull a mark far out, and the centre too.", "Densities of states are of both spins, and are converged to about 5%, except beside narrow peaks and in dips. Those at the Fermi level are averaged over about 0.1 eV, so beside a steep edge they take in its tail.", "The rest of the states lies in shells that aren't named, such as most elements' outer s, or in no orbital, as between the atoms. Most metals' empty p shells aren't projected on, so their neighbours' counts and shares take in part of that weight.", "The d shell of Y is wide enough to take in part of the neighbours' states, so its weight in the filled states and at the Fermi level can be too high.", "These states are calculated without spin–orbit coupling, which would split Ir 5d."], "structure": {"cell": {"a": 4.874, "b": 6.732, "c": 14.651}, "sites": [["Y", "4g", 0, 0.248, 0], ["Y", "8l", 0, 0.2507, 0.3322], ["Ir", "2b", 0, 0.5, 0.5], ["Ir", "4i", 0, 0, 0.1664], ["Ir", "4j", 0.5, 0, 0.3346], ["Cu", "2c", 0.5, 0.5, 0]], "relaxed_in": "r²SCAN", "starting_structure": "a calculated one from the Alexandria database"}, "values": {"filled_shells": {"Y 4d": {"electrons_per_atom": 2.1, "centre_eV": -2.76, "lower_mark_eV": -4.4, "upper_mark_eV": -0.7}, "Ir 5d": {"electrons_per_atom": 8.1, "centre_eV": -2.55, "lower_mark_eV": -3.7, "upper_mark_eV": -1.4}, "Cu 3d": {"electrons_per_atom": 9.7, "centre_eV": -3.12, "lower_mark_eV": -3.6, "upper_mark_eV": -2.3}}, "states_at_the_fermi_level_per_eV_per_atom": 0.42, "mean_states_per_eV_per_atom_in_ranges_from_the_fermi_level": {"−1.5 to 0 eV": 0.45, "−0.3 to 0 eV": 0.4, "0 to 0.3 eV": 0.45, "0 to 1.5 eV": 0.56}, "shares_at_the_fermi_level_percent": {"Y 4d": 40, "Ir 5d": 34, "Cu 3d": 2, "the rest": 24}, "states_at_the_fermi_level_per_eV_per_atom_of_its_element": {"Y 4d": 0.33, "Ir 5d": 0.34, "Cu 3d": 0.11}}, "ground_state": {"method": "r²SCAN", "program": "our DFT code", "energy_above_hull_meV_per_atom": 14, "magnetic_order": "none"}, "notes_on_the_results": {"notes": ["Within 1.5 eV of the Fermi level the density of states, per eV and atom and averaged over about 0.1 eV, is highest (0.71) at the upper end of that range. Within 1.5 eV of the Fermi level it is lowest (0.33) at −0.55 eV."]}, "run_times": {"this_property": ["Our DFT code, r²SCAN single point with density of states (12 atoms, 8×8×8 k-mesh, 14×14×14 k-mesh for the density of states): 64 s on 16 vCPUs (AMD EPYC)."]}}